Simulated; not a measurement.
{"formula": "ZnO", "space_group": "P6_3mc", "property": "a dopant's or impurity's charge states, levels and formation energy", "of": {"defect": "Na on Zn's site"}, "series": ["Guests on Zn's site in ZnO (P6_3mc)", "Na on Zn's site in different crystals"], "results": {"r²SCAN": {"method": {"name": "r²SCAN supercell at one k-point, searched from several starting structures in PBEsol, corrected for its size, and set against HSE06's band edges", "program": "VASP 6.6.1 for the supercells and the alignment of the band edges, and our DFT code for the host's permittivities, gap in HSE06 and competing phases, with our own scripts for the search, the relaxations and the size correction", "known_error": "As it's run here, 23 levels of single acceptors were 0.20 eV from measured ones on average, or 48% of their mean depth, and mostly too deep. It gave no value for 1 more, which may be the harder ones. The tests of the method as it's run here weren't blind: the calculation, and our rules for which values count, were refined after results on those cases had been seen, though nothing was fitted to them. With earlier builds and no larger supercell, a blind test missed our pass mark on 15 acceptors, whose depths were 0.20 eV from measured ones on average (75% of the mean depth), and mostly too large. Localised holes have come out as much as 0.8 eV too deep, which for Zn in Ga₂O₃ was 108% of the measured depth. Formation energies were checked only for 8 interstitial 3d metals in Si, and were 0.43 eV (16%) from measured ones on average, and mostly too low.", "formation_energies": "They are VASP's, all raised by 0.07 eV, which is our DFT code's difference from it on single points at a charge of −1, each with its own elements. That is because VASP's PAW files here are lighter."}, "values": {"host_band_gap_in_HSE06_eV": 2.54, "stable_charges": [0, -1], "further_charges_may_be_stable": true, "transition_levels": [{"charges": "0/-1", "above_valence_band_eV": null, "below_conduction_band_eV": null}], "formation_energy_with_fermi_level_at_valence_band_top_eV": {"0": null, "-1": 2.35}, "formation_energy_with_fermi_level_in_mid_gap_eV": 1.08, "growth_for_these_energies": {"favours_the_defect": "most", "chemical_potentials_from_elements_at_0_K_eV": {"Na": -1.72, "Zn": -2.18}, "in_equilibrium_with": ["O₂ gas at 1000 K and 1 bar", "solid Na₂Zn₂O₃ from the Materials Project"]}, "unpaired_electrons": {"0": 1, "-1": 0}}, "bader_charges": {"method": "Bader's partition of r²SCAN's density in our DFT code, on VASP's structures and spins, in units of e. They are usually much smaller than formal charges.", "by_the_cell's_charge": {"−1": {"guest": 0.85, "atom_that_it_replaces": 1.29, "nearest_neighbours": [{"element": "O", "count": 4, "mean_charge": -1.32, "in_the_perfect_crystal": -1.29}]}}}, "second_code": {"method": "Our DFT code repeated the stable states in r²SCAN as single points on VASP's structures and spins, with its own PAW files and its own energies of the elements. It then searched each for a lower electronic state, with the spin free and the atoms held. The structures, the band edges, any change in a larger supercell and any hydrogen-like estimate are taken from the first calculation, so those aren't checked. For a localised carrier only the closed shell at its structure was repeated, since its energy is taken from that.", "formation_energy_from_the_elements_in_mid_gap": {"VASP_eV": 1.46, "dft_eV": 1.54, "difference_as_percent": 5.1}, "search_by_charge": {"−1": "It found no state more than 0.05 eV lower."}}}, "HSE06": {"method": {"name": "HSE06 supercell at one k-point, with the atoms relaxed from where r²SCAN left them after a search in PBEsol, and also from where the other hybrid did, and corrected for its size", "program": "Our DFT code, after the semilocal runs in VASP 6.6.1, with our own scripts for the search, the relaxations and the size correction", "known_error": "As it's run here, 22 levels of single acceptors were 0.12 eV from measured ones on average, or 29% of their mean depth. It gave no value for 2 more, which may be the harder ones. The tests of the method as it's run here weren't blind: the calculation, and our rules for which values count, were refined after results on those cases had been seen, though nothing was fitted to them. It usually binds a localised hole less deeply than the study in r²SCAN does."}, "values": {"host_band_gap_eV": 2.54, "stable_charges": [0, -1], "further_charges_may_be_stable": true, "transition_levels": [{"charges": "0/-1", "above_valence_band_eV": null, "below_conduction_band_eV": null}]}}, "DD-RSH-CAM": {"method": {"name": "DD-RSH-CAM supercell at one k-point, with the atoms relaxed from where r²SCAN left them after a search in PBEsol, and from its own state with a further hole, and corrected for its size", "program": "Our DFT code, after the semilocal runs in VASP 6.6.1, with our own scripts for the search, the relaxations and the size correction", "known_error": "As it's run here, 20 levels of single acceptors were 0.53 eV from measured ones on average, or 122% of their mean depth, and mostly too deep. We count that as a miss. It gave no value for 4 more, which may be the harder ones. The tests of the method as it's run here weren't blind: the calculation, and our rules for which values count, were refined after results on those cases had been seen, though nothing was fitted to them. Localised holes have come out over 1 eV too deep, which for Li in MgO is over 150% of the measured depth."}, "values": {"host_band_gap_eV": 3.94, "stable_charges": [1, 0, -1], "further_charges_may_be_stable": true, "transition_levels": [{"charges": "+1/0", "above_valence_band_eV": 0.9, "below_conduction_band_eV": 3.04}, {"charges": "0/-1", "above_valence_band_eV": 1.47, "below_conduction_band_eV": 2.47}]}}}, "formation_energy_from_the_elements_in_mid_gap": {"about": "The guest comes from its element at 0 K, and any atom that it replaces returns to its own, so no compound limits their chemical potentials. The Fermi level is in the middle of HSE06's gap, and each method has its own lowest charge there. The elements have r²SCAN's structures and magnetic orders in each method, but for weak moments and moves worth under 0.05 eV, and any change that r²SCAN found in a larger supercell is added in each, unless the notes on HSE06 say otherwise. Unless it's noted otherwise, the r²SCAN and rev-vdW-DF2 values are VASP's, shifted by our DFT code's difference from it on single points in r²SCAN. The HSE06 value comes from the same code and supercells as its levels, with no dispersion forces. The rev-vdW-DF2 value comes from single points in VASP on r²SCAN's structures and spins, at each charge within 0.5 eV of the lowest in r²SCAN. HSE06's and rev-vdW-DF2's formation energies haven't been checked against measurements.", "r²SCAN": {"program": "VASP, shifted towards our DFT code", "charge": -1, "energy_eV": 1.54}, "HSE06": {"no_value": "It isn't settled in this method."}, "rev-vdW-DF2": {"program": "VASP, shifted towards our DFT code", "charge": -1, "energy_eV": 1.54}, "agreement": {"on_the_sign": "they agree", "spread_eV": 0.0, "spread_as_percent_of_the_mean_size": 0}}, "explaining_quantities": {"about": "These are for the first supercell, and the charges that came out stable, except those whose energy is only an estimate. Each functional relaxes from the last one's structure, and stops once it's predicted to gain under 8 meV more (16 in r²SCAN, after its first step), so distances may be a few hundredths of an Å off its own minimum, or still the last one's. One k-point can split bonds that should be equal, by as much as 6% for a soft centre in a narrow gap, and so a splitting of that size doesn't show a real distortion. A guest's move off its site may be false too. Orbitals are Kohn–Sham ones at the supercell's one k-point, which misses the band edges, and count from that functional's own valence-band top with no correction for the cell's charge, so they aren't transition levels. The nearest atoms needn't all be bonded.", "host_band_edges_on_r²SCAN's_structure_with_the_mean_potentials_aligned": {"r²SCAN": {"valence_band_top_eV": 0.0, "conduction_band_bottom_eV": 1.23}, "HSE06": {"valence_band_top_eV": -0.91, "conduction_band_bottom_eV": 1.63}}, "host_static_permittivity_in_r²SCAN_principal_values": [8.8, 8.8, 9.7], "r²SCAN": {"moments_and_shares": "within VASP's atomic spheres", "nearest_atoms_of_the_replaced_atom_Å": {"O": [1.97, 1.97, 1.97, 1.98]}, "by_charge": {"0": {"is_settled": false, "nearest_atoms_Å": {"O": [2.18, 2.18, 2.18, 2.18]}, "guest_off_its_site_Å": 0.03, "largest_move_of_a_host_atom_Å": 0.24, "percent_of_the_trapped_carrier_on_the_guest": 0}, "-1": {"no_atom_moved_in_this_functional": true, "nearest_atoms_Å": {"O": [2.14, 2.14, 2.14, 2.17]}, "guest_off_its_site_Å": 0.01, "largest_move_of_a_host_atom_Å": 0.2, "the_cell's_moment_μB": 0, "highest_filled_orbital": {"eV": 0.04, "percent_on_the_guest": 0}, "lowest_empty_orbital": {"eV": 2.26, "percent_on_the_guest": 0}}}}, "HSE06": {"moments_and_shares": "Hirshfeld's and Voronoi's, in our DFT code", "nearest_atoms_of_the_replaced_atom_Å": {"O": [1.97, 1.97, 1.97, 1.98]}, "by_charge": {"-1": {"is_settled": false, "nearest_atoms_Å": {"O": [2.16, 2.16, 2.16, 2.19]}, "guest_off_its_site_Å": 0.01, "largest_move_of_a_host_atom_Å": 0.22, "the_cell's_moment_μB": 0, "highest_filled_orbital": {"eV": 0.02, "percent_on_the_guest": 1}, "lowest_empty_orbital": {"eV": 3.54, "percent_on_the_guest": 1}}}}, "DD-RSH-CAM": {"moments_and_shares": "Hirshfeld's and Voronoi's, in our DFT code", "nearest_atoms_of_the_replaced_atom_Å": {"O": [1.97, 1.97, 1.97, 1.98]}, "by_charge": {"+1": {"nearest_atoms_Å": {"O": [2.12, 2.14, 2.26, 2.34]}, "guest_off_its_site_Å": 0.08, "largest_move_of_a_host_atom_Å": 0.33, "the_cell's_moment_μB": 2, "moment_on_the_guest_μB": 0.04, "highest_filled_orbital": {"eV": -0.15, "percent_on_the_guest": 0}, "lowest_empty_orbital": {"eV": 2.68, "percent_on_the_guest": 6}}, "0": {"nearest_atoms_Å": {"O": [2.13, 2.13, 2.16, 2.32]}, "guest_off_its_site_Å": 0.03, "largest_move_of_a_host_atom_Å": 0.31, "the_cell's_moment_μB": 1, "moment_on_the_guest_μB": 0.02, "highest_filled_orbital": {"eV": -0.11, "percent_on_the_guest": 0}, "lowest_empty_orbital": {"eV": 3.03, "percent_on_the_guest": 5}}, "-1": {"nearest_atoms_Å": {"O": [2.16, 2.16, 2.16, 2.19]}, "guest_off_its_site_Å": 0.01, "largest_move_of_a_host_atom_Å": 0.22, "the_cell's_moment_μB": 0, "highest_filled_orbital": {"eV": 0.04, "percent_on_the_guest": 1}, "lowest_empty_orbital": {"eV": 4.96, "percent_on_the_guest": 1}}}}}, "structure": {"host": {"relaxed_in": "r²SCAN", "relaxed_by": "our DFT code", "cell": {"a": 3.235, "c": 5.212}, "sites": [["Zn", "2b", "1/3", "2/3", 0], ["O", "2b", "1/3", "2/3", 0.3796]], "starting_structure": "a measured one from the Crystallography Open Database"}, "defect_in_r²SCAN": {"supercell_vectors_Å": [[9.706, 0.0, 0.0], [4.853, 8.406, 0.0], [0.0, 0.0, 10.423]], "the_16_nearest_atoms_from_the_guest_by_charge_Å": {"0, not settled": [["O", 0.01, 0.0, 2.18], ["O", 0.03, 2.06, -0.7], ["O", 1.81, -1.0, -0.7], ["O", -1.79, -1.03, -0.71], ["O", 0.01, 0.0, -3.21], ["Zn", -3.22, 0.03, 0.02], ["Zn", -1.6, -2.8, 0.01], ["Zn", 1.63, -0.92, 2.63], ["Zn", 0.02, 1.87, 2.63], ["Zn", -1.61, -0.93, -2.65], ["Zn", -1.57, 2.83, 0.01], ["Zn", 1.66, -2.78, 0.01], ["Zn", -1.6, -0.92, 2.66], ["Zn", 0.02, 1.9, -2.63], ["Zn", 1.65, -0.93, -2.63], ["Zn", 1.64, 2.82, 0.0]], "-1": [["O", -1.75, -1.01, -0.7], ["O", 0.0, 2.03, -0.7], ["O", 1.75, -1.01, -0.7], ["O", 0.0, 0.0, 2.17], ["Zn", 0.0, 1.86, 2.62], ["Zn", 1.61, -0.94, 2.61], ["Zn", -1.62, -0.94, 2.61], ["Zn", 0.0, 1.87, -2.62], ["Zn", 1.62, -0.94, -2.62], ["Zn", -3.22, -0.01, -0.01], ["Zn", -1.62, -2.79, -0.01], ["Zn", -1.6, 2.8, -0.01], ["Zn", -1.63, -0.94, -2.62], ["Zn", 3.23, -0.01, -0.01], ["Zn", 1.61, 2.8, -0.01], ["Zn", 1.62, -2.79, -0.01]]}}}, "notes": {"on all the methods": ["Charges from +1 to −1 were calculated, in a supercell of 72 atoms whose images lie 9.7 Å apart. There, at one mean-value k-point, away from Γ, VASP relaxed 17 defect structures with PBEsol, and then, with r²SCAN, the best at each charge that the defect held. A relaxation stops, often at its first step in the second functional, once it is predicted to gain under 4 meV more in the first or 8 meV in the second (16 after its first step), and that gain is counted. One that runs out of steps may have up to 50 meV left. The size correction (after Kumagai and Oba) uses a static permittivity of 8.8 to 9.7 by axis. Of the structures in PBEsol, 4 began from random distortions, at a charge of −1. Where PBEsol left other forms near the best there, the lowest few were relaxed in r²SCAN too. Last, one in PBEsol began from the best structure of a nearby charge. That stage found no clearly lower state that is counted.", "Only the nearest neighbours are listed, so longer bonds may be left out.", "Every value leaves out spin–orbit coupling, which in r²SCAN narrows the host's gap by 0.02 eV (2%).", "The host was relaxed with its symmetry kept. On a coarser k-mesh that both codes took, VASP's gap with the supercell's PAW files differs from our DFT code's in HSE06 by −0.058 eV (−2.3%), and in DD-RSH-CAM by −0.083 eV (−2.1%). The conduction-band bottom is set by our DFT code's gap, so depths below it from VASP's cells would change by as much against VASP's own.", "DD-RSH-CAM's share of exact exchange comes from the electronic permittivity in r²SCAN, and wasn't made self-consistent. Fitted to the screening in the random-phase approximation on r²SCAN's bands, its inverse range is 1.40 Å⁻¹.", "The search can still miss a lower structure. In 91 settled defects of a random sample, twelve further random starting structures at each charge that they held lowered the least energy at some Fermi level by over 0.1 eV in 11, in r²SCAN's first supercell. The median of those falls was 0.4 eV (17% of the gap), and the largest 1.9 eV. Counting unstable charges too, 27 of 424 states fell by over 0.1 eV. This record's values include no such further random structures.", "To scale any error here, 0.1 eV is 3.9% of this crystal's gap in HSE06. The tests and other runs of ours that the methods' notes cite mostly used earlier builds of the programs."], "on r²SCAN": ["Aligned by the mean electrostatic potential, HSE06's valence-band top lies 0.92 eV below r²SCAN's, and its conduction-band bottom 0.40 eV above r²SCAN's, whose gap is 1.23 eV with the supercell's settings. Unless it is said below, a deep level stays put while those edges move, so its depth changes by that edge's shift.", "With r²SCAN, VASP also ran the states that are stable or nearly so in a larger supercell, of 140 atoms whose images lie 12.4 Å apart, but at a charge of 0, a carrier that was held in the first cell didn't stay localised there by our test, which can be too strict. So they all keep the first cell's energies, of which that state's is less sure than usual. In the larger cell the trapped hole spread out. So it isn't settled that the hole traps itself, and its trapped structure may come from the first cell's small size.", "It isn't known whether the defect can turn positive.", "At a charge of −1, it has 4 O at 2.14 to 2.17 Å, where Zn had 4 O at 1.97 Å. At a charge of 0 the defect has the localised hole. 22% of its orbital is on one O, with 23% in all on three more O nearby. The first O's 3 bonds to Zn, of 1.92 Å, lengthen by between 0.01 and 0.03 Å, and its bond to Na, of 2.14 Å, lengthens by 0.04 Å.", "The following capture's numbers are only for information, and aren't settled, since the energy of one of its two charges isn't. At a charge of 0 the defect can capture an electron from the conduction-band bottom, which frees 1.86 eV. The atoms then move, by 1.1 amu^½ Å in mass-weighted distance, and give 0.41 eV to phonons, so the emission peaks at 1.45 eV. Of that relaxation, 0.26 eV is the correction for the cell's size, mostly for the ions' polarisation beyond it. The motion and its forces are only those within the cell. By the forces that set off that motion, the phonons' mean energy is 58 meV, and so the Huang–Rhys factor is 7.0. That makes the band 0.36 eV wide at half its height in the cold, and 0.40 eV at 300 K. The two states' parabolas cross 1.3 eV up, which is the classical barrier to capture without light. Any error in HSE06's gap passes into these energies.", "At a charge of 0 the hole was trapped only in the first supercell, so it may be shallow, and that charge's energy and levels aren't settled.", "These numbers aren't settled, and are only for information. With the Fermi level at the valence-band top, the formation energy came out at 1.67 eV at a charge of 0. A localised carrier's energy is from an orbital of the distorted cell without it, and moves with its band edge from r²SCAN to HSE06. Counted from the valence-band top, the runs put the level (0/−1) at 0.68 eV.", "With the Fermi level at the valence-band top, the formation energy is 2.87 eV at a charge of +1. By these runs that charge is never stable, and in a larger cell the defect may not keep it.", "O₂ is taken as no richer than at 1000 K and 1 bar, and all else is at 0 K. With the Fermi level less than 0.19 eV below the conduction-band bottom its energy is below zero, so it would form until it had pushed the Fermi level back.", "HSE06 often makes so wide a gap too narrow, by a few tenths of an eV or, in the widest, by over 2 eV, so levels may lie further from one edge or both than is given, and one just inside the true gap may be missed. The edges' error also passes into the formation energies of charged states, and of those with a shallow or localised carrier.", "The chemical potentials rest on energies at 0 K in r²SCAN, by our DFT code, of the elements, the host and any competing phases, each relaxed within its symmetry and searched for lower magnetic states in small cells. Those phases were picked from lists of known and predicted crystals by earlier calculations and learned potentials' estimates, so one may have been missed. Unmeasured cells that seem to be only the host with a little of the guest weren't counted."], "on HSE06": ["Our DFT code then relaxed the perfect cell and five of the defect's structures in HSE06, on the same lattice. The perfect cell's atoms hardly moved. The valence-band top and the gap of 2.54 eV are HSE06's by our DFT code for the crystal's own cell, whose atoms were relaxed likewise, but on a k-mesh and with its symmetry kept. That hardly changed the gap.", "At each structure's end our DFT code searched for a lower electronic state, with the net spin free. The atoms were held in that search, so it can miss a state that is lower only once they have moved. For the states that count it found none more than 0.03 eV lower.", "At a charge of 0 the defect was also relaxed from the structure and spin that it first had in DD-RSH-CAM, which gave no clearly lower state that it holds tightly.", "With r²SCAN, VASP also ran the states that are stable or nearly so in a larger supercell, of 140 atoms whose images lie 12.4 Å apart, but at a charge of 0, a carrier that was held in the first cell didn't stay localised there by our test, which can be too strict. So they all keep the first cell's energies, of which that state's is less sure than usual.", "As the Fermi level rises through the gap, the defect's charge goes from 0 to −1. (0/−1) isn't settled: at a charge of 0, the study in r²SCAN, with self-interaction taken out, traps its hole, and the hybrid binds it less than that study does, and by under 0.6 eV if at all, starting from a structure from that study. It isn't known whether the defect can turn positive.", "Counting from the valence-band top, the study from r²SCAN's energies, in the same gap, has (0/−1) at 0.68 eV. That study's energy at a charge of 0 isn't plain r²SCAN's, whose self-interaction tends to spread a carrier. The trapped hole's energy is taken from its orbital, as calculated in the same structure without that carrier. Not all of that study's levels are settled.", "At a charge of −1, it has 4 O at 2.16 to 2.19 Å, where Zn had 4 O at 1.97 Å.", "At a charge of +1 it can rearrange, but the best such structure that was found misses being stable by 0.67 eV where it comes nearest: it has 4 O at 2.11 to 2.16 Å, where Zn had 4 O at 1.97 Å, and lies 0.5 Å off the site, and 2 O atoms have moved 0.9 to 1.0 Å off their sites, and two O have formed a bond of 1.48 Å.", "The defect's own relaxation in HSE06 gained 0.06 eV at +1 and 0.01 eV at −1. With self-interaction taken out, the study in r²SCAN traps a hole 0.68 eV from the valence-band top, at a charge of 0. Methods can differ by half an eV or more on such a carrier, even on one structure.", "These further numbers aren't settled. A state at a charge of 0 isn't counted, since a carrier is bound less than in r²SCAN with its self-interaction taken out. If it is counted, then by HSE06's own states, at +1, 0 and −1, (0/−1) lies 0.35 eV above the valence-band top. The energy of so spread a hole depends on the cell. At its one k-point, the perfect crystal's highest filled level lies 0.13 eV below the valence-band top, and the hole gains up to 0.15 eV by exchange with itself.", "No starting structure put a second hole into the first one's distortion, so a state with two may lie lower than any here, which would deepen its level or add one.", "HSE06 often makes so wide a gap too narrow, by a few tenths of an eV or, in the widest, by over 2 eV, so levels may lie further from one edge or both than is given, and one just inside the true gap may be missed."], "on DD-RSH-CAM": ["Our DFT code then relaxed the perfect cell and five of the defect's structures in DD-RSH-CAM, on the same lattice. The perfect cell's atoms hardly moved. The valence-band top and the gap of 3.94 eV are DD-RSH-CAM's by our DFT code for the crystal's own cell, whose atoms were relaxed likewise, but on a k-mesh and with its symmetry kept. That hardly changed the gap. DD-RSH-CAM's share of exact exchange falls from 100% at short range to 23% at long range, which is the inverse of the crystal's electronic permittivity, and is half way between at 0.3 Å.", "At each structure's end our DFT code searched for a lower electronic state, with the net spin free. The atoms were held in that search, so it can miss a state that is lower only once they have moved. For the states that count it found none more than 0.03 eV lower.", "At a charge of +1 the defect was also relaxed from this hybrid's state at a charge of 0, with a further hole put on another O nearby, which gave the state that counts, whose gain on relaxing is from there.", "With r²SCAN, VASP also ran the states that are stable or nearly so in a larger supercell, of 140 atoms whose images lie 12.4 Å apart, but at a charge of 0, a carrier that was held in the first cell didn't stay localised there by our test, which can be too strict. So they all keep the first cell's energies, of which that state's is less sure than usual.", "Counting from the valence-band top, the study from r²SCAN's energies, in HSE06's gap of 2.5 eV, has (0/−1) at 0.68 eV. That puts (0/−1) 1.86 eV below HSE06's conduction-band bottom. That study's energy at a charge of 0 isn't plain r²SCAN's, whose self-interaction tends to spread a carrier. The trapped hole's energy is taken from its orbital, as calculated in the same structure without that carrier. Not all of that study's levels are settled.", "At a charge of −1, it has 4 O at 2.16 to 2.19 Å, where Zn had 4 O at 1.97 Å. At a charge of 0, with one unpaired electron and 86% of the atoms' spin on one O, it has 4 O at 2.13 to 2.32 Å, where Zn had 4 O at 1.97 Å. At a charge of +1, with two unpaired electrons and 87% of the atoms' spin on two O, it has 4 O at 2.12 to 2.34 Å, where Zn had 4 O at 1.97 Å.", "The defect's own relaxation in DD-RSH-CAM gained 0.19 eV at +1, 0.55 eV at 0 and 0.01 eV at −1. With self-interaction taken out, the study in r²SCAN traps a hole 0.68 eV from the valence-band top, at a charge of 0. Methods can differ by half an eV or more on such a carrier, even on one structure.", "Of that relaxation, 0.25 eV is the correction for the cell's size, mostly for the ions' polarisation beyond it. The motion and its forces are only those within the cell. By the forces that set off that motion, the phonons' mean energy is 44 meV, and so the Huang–Rhys factor is 25. That makes the band 0.52 eV wide at half its height in the cold, and 0.62 eV at 300 K. The two states' parabolas cross 0.43 eV up, which is the classical barrier to capture without light. Any error in DD-RSH-CAM's gap passes into these energies. Stiff modes rule the phonons' mean energy, so the Huang–Rhys factor is a lower bound. This hybrid's light, as it's calculated here, wasn't checked against measurement. In r²SCAN a carrier at a charge of 0 didn't stay localised in the larger supercell. The hybrid wasn't run there, so the first cell's small size may be what holds its own, and this capture's numbers are less sure.", "In our tests on oxides of Zn, Cd or main-group metals, DD-RSH-CAM's gap was usually wider than the measured one, in nine of them by 0.7 eV on average. So this gap may be too wide, and levels may lie nearer one edge or both than is given.", "The search can miss holes that are trapped on separate anions, and the hybrid was given a further start for them only where its notes say so, on one choice of atoms. So a state with several holes may lie lower than any here, by some tenths of an eV or more, which would move or add levels on the valence band's side.", "A further hole began with its spin parallel to the others. "]}, "run_times": ["HSE06 single point, with a search for lower states, in our DFT code (72 atoms): 14 s on one H200.", "HSE06 relaxation, with a search for lower states, in our DFT code (72 atoms): 10 s on one H200.", "HSE06 band edges of the host in our DFT code (4 atoms): 7 s on 16 vCPUs (AMD EPYC).", "HSE06 relaxation of the host's own cell in our DFT code (4 atoms): 24 s on 8 vCPUs (Intel Xeon).", "HSE06 band edges of the host in our DFT code (4 atoms): 31 s on 8 vCPUs (Intel Xeon).", "HSE06 relaxation, with a search for lower states, in our DFT code, 5 runs (72 atoms): 17 to 29 s each on one H100.", "DD-RSH-CAM single point, with a search for lower states, in our DFT code (72 atoms): 22 s on one H200.", "DD-RSH-CAM relaxation, with a search for lower states, in our DFT code (72 atoms): 16 s on one H200.", "DD-RSH-CAM band edges of the host in our DFT code (4 atoms): 9 s on 16 vCPUs (AMD EPYC).", "DD-RSH-CAM relaxation of the host's own cell in our DFT code (4 atoms): 46 s on 8 vCPUs (Intel Xeon).", "DD-RSH-CAM band edges of the host in our DFT code (4 atoms): 44 s on 8 vCPUs (Intel Xeon).", "DD-RSH-CAM relaxation, with a search for lower states, in our DFT code, 4 runs (72 atoms): 24 to 45 s each on one H100.", "DD-RSH-CAM relaxation, with a search for lower states, in our DFT code (72 atoms): 3,587 s on 8 vCPUs (AMD EPYC).", "DD-RSH-CAM single point, with a search for lower states, in our DFT code (72 atoms): 19 s on one H100.", "HSE06 single point of a reference in our DFT code, 2 runs (1 to 2 atoms): 18 to 28 s each on 8 vCPUs (AMD EPYC).", "r²SCAN single point, with a search for lower states, in our DFT code, 3 runs (72 atoms): 31 to 58 s each on 8 vCPUs (AMD EPYC).", "r²SCAN single point of a reference in our DFT code, 2 runs (1 to 2 atoms): 4 to 6 s each on 8 vCPUs (AMD EPYC)."]}